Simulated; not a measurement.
{"formula": "Cu6AlSi", "space_group": "P4/mmm", "property": "relaxed structure and formation energy", "method": {"name": "r²SCAN", "program": "dft", "known_error": "On alloys and other crystals with few anions or none in our tests, it missed measured formation enthalpies by 0.05 eV per atom and volumes by 1.5% on average. Its competing phases and elements may have used any of our builds. Put on one zero, their energies agreed within 0.13 meV per atom in nine of ten, but about one magnetic run in fifty ended in another state."}, "notes": ["A learned potential took the relaxation's first steps, and DFT finished it. No distortion of lower symmetry was looked for, except any that an order of spins or orbitals brings, so the crystal may be unstable against one.", "The hull is built from a list of measured and predicted phases of these elements, in the same method. Most of those were relaxed by a learned potential and then loosely by DFT, which in a few left the potential's cell as it was.", "In our tests the cohesive energies of 22 transition metals missed by 0.4 eV per atom on average, and a compound carries its elements' errors in proportion.", "The states at the Fermi level are averaged over about 0.1 eV.", "A label such as Cu1 counts that element's sites, in the structure's order.", "The formation energy is relative to fcc Cu, fcc Al and diamond Si."], "structure": {"cell": {"a": 3.617, "c": 7.234}, "sites": [["Cu", "1a", 0, 0, 0], ["Cu", "1b", 0, 0, 0.5], ["Cu", "4i", 0, 0.5, 0.2559], ["Al", "1c", 0.5, 0.5, 0], ["Si", "1d", 0.5, 0.5, 0.5]], "relaxed_in": "r²SCAN", "before_relaxation": {"source": "a calculated one from the Alexandria database", "space_group": "P4/mmm", "cell": {"a": 3.654, "c": 7.342}, "sites": [["Cu", "1a", 0, 0, 0], ["Cu", "1b", 0, 0, 0.5], ["Cu", "4i", 0, 0.5, 0.2554], ["Al", "1c", 0.5, 0.5, 0], ["Si", "1d", 0.5, 0.5, 0.5]]}}, "values": {"formation_energy_eV_per_atom": -0.119, "energy_above_hull_meV_per_atom": 22, "cohesive_energy_eV_per_atom": 4.07, "band_gap_eV": 0.0, "states_at_fermi_level_per_eV_per_atom": 0.27, "unenhanced_sommerfeld_coefficient_mJ_per_K2_per_mol_of_atoms": 0.64, "density_g_per_cm3": 7.66, "volume_Å3_per_atom": 11.83, "magnetic_order": "none", "dimensions_of_bonding": 3, "is_polar": false, "nearest_neighbours_Å": {"Cu–Cu": 2.53, "Cu–Si": 2.53, "Cu–Al": 2.56}, "neighbours": {"Cu1": "4 Al at 2.56 Å and 8 Cu at 2.59 Å [cuboctahedron]", "Cu2": "8 Cu at 2.53 Å and 4 Si at 2.56 Å [cuboctahedron]", "Cu3": "8 Cu (2 at 2.53, 4 at 2.56 and 2 at 2.59 Å), 2 Si at 2.53 Å and 2 Al at 2.59 Å [cuboctahedron]", "Al": "12 Cu (4 at 2.56 and 8 at 2.59 Å) [cuboctahedron]", "Si": "12 Cu (8 at 2.53 and 4 at 2.56 Å) [cuboctahedron]"}, "shortest_distances_of_other_pairs_Å": {"Al–Al": 3.62, "Al–Si": 3.62, "Si–Si": 3.62}, "lowest_mixture_of_other_formulas": [{"formula": "Cu4Si", "space_group": "P2_13", "share_of_atoms": 0.586, "formation_energy_eV_per_atom": -0.081, "structure_is_from": "our own calculations"}, {"formula": "Cu9Al4", "space_group": "P-43m", "share_of_atoms": 0.406, "formation_energy_eV_per_atom": -0.23, "structure_is_from": "the Materials Project"}, {"formula": "Si", "share_of_atoms": 0.008}], "energy_above_that_mixture_meV_per_atom": 22}, "notes_on_the_results": {"notes": ["Another structure of this formula, one built by analogy with a form of Cu₆AlGe, in space group Pmm2, lies 10 meV per atom below the crystal. That structure has a formation energy of −0.129 eV per atom and 11.8 Å³ per atom, and is listed with 8 atoms in its primitive cell. On its own mesh of k-points, that structure's gap is zero in r²SCAN.", "The relaxed crystal is itself among the listed phases, one from Alexandria.", "No lower state came from starting with parallel spins."]}, "run_times": {"relaxation_and_ground_state": ["The learned potential PET-MAD, first guess at the structure, which DFT may not use (8 atoms): 10 s on 4 vCPUs (Intel Xeon).", "r²SCAN single point, 5 runs (8 atoms): from 6 s (384 k-points, light settings) to 14 s (968 k-points) on 4 vCPUs (AMD EPYC), summing to 48 s.", "r²SCAN relaxation (8 atoms, 384 k-points, 8 steps): 18 s on 4 vCPUs (AMD EPYC).", "r²SCAN relaxation (8 atoms, 968 k-points, 5 steps): 10 s on 16 vCPUs (AMD EPYC).", "r²SCAN single point with band energies (8 atoms, 486 k-points, bands at 234 k-points): 19 s on 4 vCPUs (AMD EPYC).", "Together these used 9.0 vCPU-minutes."]}}